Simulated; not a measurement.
{"formula": "BaP2TeO8", "space_group": "C2/m", "property": "refractive index and optical absorption", "method": {"name": "r²SCAN by independent particles, moved to HSE06's gap, without excitons, local fields, phonons or spin–orbit coupling", "program": "dft", "known_error": "In our tests on 54 crystals with direct gaps over 1.2 eV, it missed the refractive index measured below the gap by 3% on average, while Abbe numbers were about a quarter too high, and absorption near the edge was often only half the measured."}, "notes": ["If p, d or f levels of Te form a band edge, spin–orbit coupling mixes them, which can shrink the spread between polarisations.", "Coordinates of k are in the reciprocal axes of the conventional cell.", "The remaining notes are on the crystal's structure and ground state.", "The gap in r²SCAN is typically 20 to 30% too narrow, by our tests.", "With spin–orbit coupling a gap in r²SCAN is usually too narrow, so it needn't be nearer the real one than the gap without."], "caution": "Some of these results are doubtful; see the notes after them.", "structure": {"cell": {"a": 8.267, "b": 5.357, "c": 8.134, "beta": 94.53}, "sites": [["Ba", "2a", 0, 0, 0], ["P", "4i", 0.3751, 0, 0.7181], ["Te", "2c", 0, 0, 0.5], ["O", "4i", 0.2522, 0, 0.5657], ["O", "4i", 0.3077, 0, 0.8853], ["O", "8j", 0.0164, 0.2635, 0.2957]], "relaxed_in": "r²SCAN", "starting_structure": "a calculated one from the Open Quantum Materials Database"}, "values": {"refractive_index_at_long_wavelengths": 1.85, "electronic_permittivity": 3.41, "refractive_index_at_589_nm": 1.89, "refractive_index_at_589_nm_by_polarisation": {"nearly perpendicular to the bc plane": 1.84, "along b": 1.9, "at 10° from c": 1.94}, "birefringence_at_long_wavelengths": 0.083, "birefringence_at_589_nm": 0.094, "abbe_number": 24, "onset_of_direct_absorption_at_1_per_μm_eV": 4.28, "onset_above_band_gap_eV": 0.08, "onset_of_direct_absorption_at_10_per_μm_eV": 4.29, "direct_absorption_at_589_nm_per_μm": 0, "efficiency_of_an_ideal_solar_cell_0.5_μm_thick_by_direct_absorption_percent": 0.0}, "ground_state": {"method": "r²SCAN", "program": "dft", "energy_above_hull_meV_per_atom": 49, "magnetic_order": "none"}, "notes_on_the_results": {"notes": ["Every transition is moved up by 0.79 eV, which makes the least direct gap 4.28 eV, as in HSE06. The band gap in HSE06 is 4.20 eV, and without phonons nothing is absorbed between the two.", "The transition across r²SCAN's least direct gap, at the zone-boundary point k = (0.5, 0.5, −0.5), is allowed: its Kane energy 2|p|²/m is 1.22 eV, as a mean over polarisations.", "Some polarisation reaches 1 per μm at 4.28 eV, and at 4.67 eV all of them do, a spread of 0.39 eV. The first polarisation lies along b and the last nearly perpendicular to the bc plane, 90° apart.", "Up to 11 eV, the mean ε₂, smoothed by 0.1 eV, has 5 peaks, of which the lowest in energy and the most prominent are 2.2 at 4.4 eV, 3.5 at 6.2 eV, 3.1 at 7.6 eV and 2.7 at 8.6 eV.", "Spin–orbit coupling, which is left out, narrows the least direct gap by 0.13 eV, and may move the onsets by as much.", "The onsets share the error of HSE06's gap. In our tests on crystals other than halides to which it gave 4 to 6 eV, HSE06 missed 14 measured band gaps by 0.4 eV on average, nearly always too narrow, and 28 edges of absorption by as much, either way."]}, "run_times": {"this_property": ["HSE06 single point with band energies (12 atoms, 30 k-points, bands at 5 k-points): 19 s on 16 vCPUs (AMD EPYC).", "r²SCAN single point with independent-particle optics, 2 runs (12 atoms, 96 k-points): 15 s (1 k-point for the optics, 25 empty bands) and 5.9 min (44 empty bands, k·p interpolation between the k-points) on 4 vCPUs (AMD EPYC).", "Together these used 30 vCPU-minutes."]}}